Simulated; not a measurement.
{"formula": "LaRhSi", "space_group": "P2_13", "property": "plasma frequency and Fermi velocity", "method": {"name": "r²SCAN", "program": "The DFT code and BoltzTraP2 26.3.1", "known_error": "In our tests on 28 metals, its plasma frequencies missed the measured ones by 13% in the median and were mostly too high, most of all in the magnets Fe and FeSn, at 1.7 and 2.6 times the measured."}, "notes": ["BoltzTraP2 interpolated the bands from 121 irreducible k-points. The sums over the Fermi surface are at 300 K, without spin–orbit coupling. The plasma frequency is Drude's, unscreened. All electrons are taken to have one mean free path λ, which isn't calculated. Correlations that make electrons heavier are left out."], "values": {"plasma_frequency_eV": 2.23, "rms_fermi_velocity_1e5_m_per_s": 3.71, "resistivity_times_mean_free_path_1e-16_ohm_m2": 37.9}, "structure": {"cell": {"a": 6.392}, "sites": [["La", "4a", 0.1113, 0.1113, 0.1113], ["Rh", "4a", 0.8281, 0.8281, 0.8281], ["Si", "4a", 0.4099, 0.4099, 0.4099]], "relaxed_in": "r²SCAN", "starting_structure": "a calculated one from the Materials Project"}, "ground_state": {"method": "r²SCAN", "program": "dft", "energy_above_hull_meV_per_atom": 0, "magnetic_order": "none"}, "run_times": {"this_property": ["r²SCAN single point with band energies (12 atoms, 250 k-points, bands at 22 k-points): 22 s on 4 vCPUs (AMD EPYC).", "r²SCAN single point with band energies, 4 runs (12 atoms, 250 k-points): from 8 s (bands at 60 k-points) to 28 s (bands at 320 k-points) on 16 vCPUs (AMD EPYC), summing to 76 s.", "BoltzTraP2, band interpolation and Boltzmann transport, 3 runs (12 atoms, 6 bands): from 3 s (22 irreducible k-points) to 4 s (121 irreducible k-points) on 4 vCPUs (AMD EPYC), summing to 10 s.", "Together these used 22 vCPU-minutes."]}}